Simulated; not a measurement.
{"formula": "Hf4C2S", "space_group": "R-3m", "property": "Bader charges", "method": {"name": "r²SCAN, with Bader's analysis of the density", "program": "our DFT code", "known_error": "In our tests on over 100 crystals, our DFT code's and VASP's mean charges of an element differed by 0.01 e in the median, and by about 0.3 e at most, in perchlorates, where our DFT code's match a calculation with all the electrons."}, "notes": ["Sites are numbered by element in the order of the structure's list, and are given only where an element's atoms differ by 0.05 e or more.", "A Bader charge is not an oxidation state: in a salt it's usually smaller, and in an alloy it also counts how the atoms share the space.", "Our own script averages the atoms' charges, and gives any maximum of the density on a bond between two like atoms of a non-metal or metalloid to those atoms.", "Electrons between the atoms, as in an electride, count as an atom's unless the density has a maximum there.", "The values leave out spin–orbit coupling."], "caution": "The crystal's structure or ground state is in some doubt; see the notes after the results.", "values": {"mean_charges_e": {"Hf": 1.48, "C": -2.26, "S": -1.39}, "charges_of_unlike_sites_e": {"Hf1": 1.06, "Hf2": 1.9}, "mean_basin_volumes_Å3": {"Hf": 15.1, "C": 14.2, "S": 20.4}}, "structure": {"cell": {"a": 3.345, "c": 33.751}, "sites": [["Hf", "6c", 0, 0, 0.1271], ["Hf", "6c", 0, 0, 0.2789], ["C", "6c", 0, 0, 0.4218], ["S", "3a", 0, 0, 0]], "relaxed_in": "r²SCAN", "starting_structure": "a calculated one from the Alexandria database"}, "ground_state": {"method": "r²SCAN", "program": "our DFT code", "energy_above_hull_meV_per_atom": 39, "magnetic_order": "ferromagnetic", "kind_of_order_is_decided_in_this_method": false}, "notes_on_the_results": {"notes": ["The remaining notes are on the crystal's structure and ground state.", "The magnetic order is undecided, since a rougher run with opposed spins, which are slight within the atomic spheres, ended near or below parallel spins and wasn't followed up. DFT often gives a metal weak moments that the real one lacks, so this one's may not be real."]}, "run_times": {"this_property": ["Our DFT code, r²SCAN single point with Bader charges (7 atoms, 1,024 k-points, spin-polarised): 36 s on 16 vCPUs (AMD EPYC)."]}}